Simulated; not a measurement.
{"formula": "InTe", "space_group": "R3m", "property": "electronic permittivity and Born charges", "method": {"name": "HSE06 perturbation theory, with the ions held, on the structure from r²SCAN+rVV10", "program": "dft", "known_error": "In our tests of HSE06 on 19 crystals without moments, the electronic permittivity was typically 2% from the measured one, and at worst 35% too low."}, "notes": ["The indices and the reflectance, at normal incidence, hold well below the gap and above the vibrations, and the polarisability is by Clausius and Mossotti's relation. A single permittivity is a mean over directions, and the single index and the reflectance follow from the mean electronic permittivity. The principal indices are listed lowest first, and the birefringence is their spread.", "Tensors have x along a and y in the plane of a and b, and a Born tensor is that of the atom at its site's listed position, with a row for each direction of the field. An element's sites are numbered in the structure's order.", "The structure's stability wasn't tested in HSE06.", "The values leave out spin–orbit coupling.", "The remaining notes are on the crystal's structure and ground state.", "Without spin–orbit coupling, a narrow gap in r²SCAN+rVV10 of a compound of Sb, Te, Hg or Tl can be too wide as well as too narrow."], "caution": "Some of these results are doubtful; see the notes after them.", "structure": {"cell": {"a": 4.312, "c": 26.659}, "sites": [["In", "3a", 0, 0, 0], ["In", "3a", 0, 0, 0.1042], ["Te", "3a", 0, 0, 0.2816], ["Te", "3a", 0, 0, 0.4894]], "relaxed_in": "r²SCAN+rVV10", "starting_structure": "a calculated one from the Open Quantum Materials Database"}, "values": {"electronic_permittivity": 8.24, "refractive_index": 2.87, "principal_refractive_indices": [2.768, 2.922, 2.922], "birefringence": 0.154, "reflectance_below_the_gap": 0.234, "electronic_polarisability_Å3_per_formula_unit": 12.1, "electronic_permittivity_tensor": [[8.54, 0, 0], [0, 8.54, 0], [0, 0, 7.66]], "born_charges_e": [{"site": "In1", "mean": 1.95, "tensor": [[2.37, 0, 0], [0, 2.37, 0], [0, 0, 1.11]]}, {"site": "In2", "mean": 1.92, "tensor": [[2.33, 0, 0], [0, 2.33, 0], [0, 0, 1.09]]}, {"site": "Te1", "mean": -1.91, "tensor": [[-2.34, 0, 0], [0, -2.34, 0], [0, 0, -1.05]]}, {"site": "Te2", "mean": -1.97, "tensor": [[-2.37, 0, 0], [0, -2.37, 0], [0, 0, -1.15]]}]}, "ground_state": {"method": "r²SCAN+rVV10", "program": "dft", "energy_above_hull_meV_per_atom": 0, "magnetic_order": "none"}, "notes_on_the_results": {"notes": ["Those differ slightly, which adds to the error of any difference between the runs, and can by itself fail a check.", "The field's first k-mesh was too coarse, so HSE06's response is from a finer one.", "Where the gap without exact exchange is narrow or closed, as it is here, HSE06's electronic permittivity can be far off."]}, "run_times": {"this_property": ["HSE06 single point (4 atoms, 50 k-points): 13 s on 16 vCPUs (AMD EPYC).", "HSE06 DFPT permittivity and Born charges with their ground state (4 atoms, 50 k-points): 4.4 min on 16 vCPUs (AMD EPYC).", "r²SCAN DFPT permittivity and Born charges with their ground state (4 atoms, 50 k-points): 43 s on 4 vCPUs (AMD EPYC).", "r²SCAN DFPT permittivity and Born charges with their ground state (4 atoms, 338 k-points, further k-points of its own for the field's response): 33 s on 16 vCPUs (AMD EPYC).", "HSE06 DFPT permittivity and Born charges with their ground state (4 atoms, 256 k-points, further k-points of its own for the field's response): 3.3 min on 32 vCPUs (AMD EPYC).", "Together these used 3.2 vCPU-hours."]}}